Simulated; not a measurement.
{"fragment": "OH", "formula": "HO", "face": "γ-TiAl(110)", "about": "Part of a network of reactions for the thermal atomic layer deposition of TiAl on itself. The slab was cut from the crystal at rev-vdW-DF2's lattice (a = 2.808, c = 4.064 Å), and is 8.4 Å thick, with its lowest 57% of atoms held and Al outermost. Its indices are those of the usual four-atom cell, whose a is √2 times that one. In rev-vdW-DF2 it had the lowest surface energy, by only 1 to 3%, of 8 endings of 5 low-index faces that aren't polar, each in its smallest cell, at chemical potentials midway between those of the film's equilibria with its two neighbouring solids. In rev-vdW-DF2's tests of this slab with Cl, CO and an adatom, a finer k-mesh than the energies' moved an energy of adsorption by up to 0.02 eV (1.3%), a wider cell (where the site was the same) by 0.02 eV (1.4%), and more held layers by 0.09 eV (6.0%), where the percentages are of those energies' mean size. The film is taken to be this form of the crystal, though it may grow in another, or be amorphous. The clean slab has no moment in rev-vdW-DF2, but r²SCAN+rVV10 has a magnetic state that is 5 meV an atom lower, which isn't used.", "method": "Plane-wave PAW DFT. rev-vdW-DF2 made the structures and vibrations, from starts that learned potentials proposed, and r²SCAN+rVV10, optB88-vdW and RPBE are single points on those structures. optB88-vdW is close kin to rev-vdW-DF2, so their agreement shows little, and RPBE has no dispersion, so it binds large fragments too weakly. A star marks what is adsorbed. Each fragment is alone in its cell on a clean face, where a film that grows is crowded and rough. Energies are electronic, with no zero-point energy unless they say so. The slab is Al48Ti36, with its lowest 48 atoms held, in a cell of 1.37 nm² by 22.5 Å, with a dipole correction. Its k-mesh is 2×2 shifted for structures and 3×3 for energies, which are extrapolated from a Gaussian smearing of 0.2 eV. Each energy had a search for lower electronic states. rev-vdW-DF2's also tested for a magnet, and the other methods have spin only where it found one. Free molecules and solids were relaxed in rev-vdW-DF2 too, in cells and meshes of their own, and each method has one cutoff for them and the slab. Atoms count as bonded within 1.22 times the sum of their covalent radii plus 0.1 Å, and hollows of different stacking aren't told apart. Wavenumbers are with the slab held still, so by the reduced mass the stretch of a bond to one of its atoms is too low, by up to about half where that atom is much the lighter.", "search": "The learned potential PET-MAD relaxed 32 starts, which were made by docking it at random sites. It then tried 16 changes to the lowest. Another learned potential relaxed 48 more starts. DFT relaxed 3 of the proposed structures.", "known_errors": ["Against 9 binding energies of H, O and small molecules on Ru, Rh and Ir, derived from measurements, the mean absolute error was 0.33 eV (29% of the mean size) in rev-vdW-DF2, 0.49 (43%) in r²SCAN+rVV10, 0.33 (29%) in optB88-vdW and 0.29 (25%) in RPBE. In rev-vdW-DF2, all of them were too strong. RPBE's error is mostly that of NH₃ and two alkanes, which it binds too weakly or not at all. In rev-vdW-DF2, 7 differences between them of over 0.2 eV (0.61 on average) were 25% off, and 100% had the right sign. So rev-vdW-DF2 missed our pass mark (0.2 eV and 25%, with differences under 50% off and 85% right in sign). Trends between faces are barely tested. No measured case had a halogen, a precursor or a large ligand, or was on Mo or a compound.", "A random 75 early fragments were searched again, about three times as hard and from another seed. In rev-vdW-DF2 that found a state over 0.1 eV lower (3% of a mean formation energy) in 6 of them, by at most 0.8 eV. The larger ones among them had had about 50 to 65 starts on PET-MAD, where later ones have 112."], "formation_energy_eV": {"reaction": "H2O(g) → OH* + 0.5 H2(g)", "rev-vdW-DF2": -1.27, "r²SCAN+rVV10": -1.33, "optB88-vdW": -1.35, "RPBE": -0.87, "range": "0.48 eV, 40% of their mean size (0.08 eV without RPBE)", "signs": "agree"}, "in_rev-vdW-DF2": {"bonded": "O to 2 Al", "bonds_to_the_slab_Å": {"O1–Al(s)": [1.91, 1.91]}, "own_bonds_Å": {"O1–H2": 0.98}, "bader_charge_e": -0.97, "bader_charges_e": {"O1": -1.53, "H2": 0.56}, "work_function_eV": {"clean": 4.29, "with_it": 4.16}, "largest_move_of_a_slab_atom_Å": 0.11, "wavenumbers_cm-1": "109 344 380 470 847 3525", "poses_and_their_eV_above_it_on_the_structures_mesh": [["O to 2 Al", 0.0], ["O to 1 Al and 2 Ti", 0.14]], "structure_Å": "O1 0.00 0.00 1.21; H2 0.88 0.00 1.65; Al(s) -0.30 -1.47 0.04; Al(s) -0.30 1.47 0.04"}, "run_times": ["a search for a fragment's poses with the learned potential PET-MAD (86 atoms): 121 s on 16 vCPUs (AMD EPYC).", "relaxations with a learned potential, and not DFT (86 atoms): 3 s on one shared H100.", "rev-vdW-DF2 relaxation of a slab, 4 runs (84 to 86 atoms): 24 to 168 s each on 16 vCPUs (AMD EPYC, Intel Xeon).", "rev-vdW-DF2 single point on a slab, with a search for lower electronic states, 3 runs (84 to 86 atoms): 16 to 1,061 s each on 16 vCPUs (AMD EPYC, Intel Xeon).", "r²SCAN+rVV10 single point on a slab, with a search for lower electronic states, 2 runs (84 to 86 atoms): 80 to 128 s each on 16 vCPUs (AMD EPYC).", "optB88-vdW single point on a slab, with a search for lower electronic states, 2 runs (84 to 86 atoms): 35 to 83 s each on 16 vCPUs (AMD EPYC, Intel Xeon).", "RPBE single point on a slab, with a search for lower electronic states, 2 runs (84 to 86 atoms): 23 to 27 s each on 16 vCPUs (AMD EPYC).", "rev-vdW-DF2 force constants of an adsorbate by finite differences in the DFT code (86 atoms): 199 s on 16 vCPUs (Intel Xeon)."]}